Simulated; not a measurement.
{"formula": "Zn3Al5", "space_group": "P-1", "property": "electric field gradients and quadrupole couplings", "method": {"name": "r²SCAN", "program": "dft", "known_error": "In our tests on 74 crystals, 83 quadrupole couplings of various elements lay typically 10% from the measured ones, and within 25% four times in five, though small ones can be far off."}, "notes": ["The gradients are for atoms at rest. Vzz is the tensor's principal value of largest size. A coupling is the size of eQVzz/h, for the isotope's tabulated quadrupole moment Q (Stone, IAEA, INDC(NDS)-0833, 2021). A site's number counts its element's sites in the structure's order."], "caution": "Some of these results are doubtful; see the notes after them.", "structure": {"cell": {"a": 4.9, "b": 6.712, "c": 8.058, "alpha": 89.39, "beta": 100.19, "gamma": 100.44}, "sites": [["Zn", "2i", 0.1334, 0.0206, 0.3743], ["Zn", "2i", 0.2264, 0.4279, 0.4684], ["Zn", "2i", 0.3701, 0.6615, -0.0041], ["Al", "2i", 0.078, 0.3721, 0.7751], ["Al", "2i", 0.1722, 0.3201, 0.1447], ["Al", "2i", 0.2282, 0.0214, 0.9223], ["Al", "2i", 0.32, 0.7815, 0.658], ["Al", "2i", 0.5103, 0.2092, 0.6754]], "relaxed_in": "r²SCAN", "starting_structure": "a calculated one from the Alexandria database"}, "values": {"sites": {"Zn1": {"Vzz_1e21_V_per_m2": 1.93, "asymmetry": 0.52, "isotope": "67Zn", "quadrupole_coupling_size_MHz": 5.69, "highest_NQR_line_MHz": 1.63}, "Zn2": {"Vzz_1e21_V_per_m2": -2.46, "asymmetry": 0.22, "isotope": "67Zn", "quadrupole_coupling_size_MHz": 7.25, "highest_NQR_line_MHz": 2.16}, "Zn3": {"Vzz_1e21_V_per_m2": 1.22, "asymmetry": 0.74, "isotope": "67Zn", "quadrupole_coupling_size_MHz": 3.59, "highest_NQR_line_MHz": 0.991}, "Al1": {"Vzz_1e21_V_per_m2": -0.93, "asymmetry": 0.48, "Vzz_axis": "towards a neighbouring Al", "isotope": "27Al", "quadrupole_coupling_size_MHz": 3.31, "highest_NQR_line_MHz": 0.952}, "Al2": {"Vzz_1e21_V_per_m2": -0.5, "asymmetry": 0.43, "Vzz_axis": "at 35° to its shortest bond (to Zn)", "isotope": "27Al", "quadrupole_coupling_size_MHz": 1.76, "highest_NQR_line_MHz": 0.511}, "Al3": {"Vzz_1e21_V_per_m2": 0.96, "asymmetry": 0.33, "Vzz_axis": "at 88° to its shortest bond (to Zn)", "isotope": "27Al", "quadrupole_coupling_size_MHz": 3.42, "highest_NQR_line_MHz": 1.0}, "Al4": {"Vzz_1e21_V_per_m2": 0.67, "asymmetry": 0.64, "Vzz_axis": "at 72° to its shortest bond (to Zn)", "isotope": "27Al", "quadrupole_coupling_size_MHz": 2.38, "highest_NQR_line_MHz": 0.669}, "Al5": {"Vzz_1e21_V_per_m2": 1.25, "asymmetry": 0.81, "Vzz_axis": "at 81° to its shortest bond (to Zn)", "isotope": "27Al", "quadrupole_coupling_size_MHz": 4.45, "highest_NQR_line_MHz": 1.21}}}, "ground_state": {"method": "r²SCAN", "program": "dft", "energy_above_hull_meV_per_atom": 91, "magnetic_order": "none"}, "notes_on_the_results": {"notes": ["At Al1, a coarser mesh of k-points changes the gradient by 6%.", "At Al2, a coarser mesh of k-points changes the gradient by 8%.", "At Al4, a coarser mesh of k-points changes the gradient by 8%.", "By Löwdin's projections, Al1's p orbital along the axis of Vzz holds 0.79 electrons, and the two across it 0.81 each on average; Al3's p orbital along the axis of Vzz holds 0.76 electrons, and the two across it 0.81 each on average; Al5's p orbital along the axis of Vzz holds 0.80 electrons, and the two across it 0.86 each on average. These counts move charge from anions to cations, so they compare only between sites with like neighbours, and to about 0.03 electron. In our tests an imbalance of under 0.2 electron followed the gradient poorly.", "At Zn1, Zn2 and Zn3, a coarser mesh of k-points may change the gradient by up to a quarter, or by 0.04 × 10²¹ V/m² where it is small.", "Where the asymmetry is near 1, Vzz's sign and axis say little.", "The remaining notes are on the crystal's structure and ground state.", "Another structure of this formula, one from Alexandria in space group P4/mmm, lies 72 meV per atom below the crystal."]}, "run_times": {"this_property": ["r²SCAN single point with electric field gradients, 2 runs (16 atoms): 19 s (360 k-points) and 63 s (832 k-points) on 16 vCPUs (Intel Xeon).", "r²SCAN single point (16 atoms, 360 k-points): 53 s on 16 vCPUs (Intel Xeon).", "Together these used 36 vCPU-minutes."]}}